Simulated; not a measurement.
{"material": "WNi₄ on ZnO(0001)", "family": "contacts to zinc oxide and gallium oxide", "design": {"semiconductor": "ZnO", "face": "(0001)", "contact": "WNi4"}, "name": "WNi₄ on ZnO(0001)", "semiconductor": "ZnO", "semiconductor_face": "(0001)", "contact": "WNi4", "contact_structure": "relaxed from COD 1523560", "contact_space_group": "I4/m", "spin": "none, so any magnetic order is left out", "terminating_element": null, "segregated_element": null, "method": "Periodic cells of alternating semiconductor and contact, each with two interfaces and its own orientation of the contact, which takes the strain. The learned potential PET-MAD chose each cell's endings and arrangement. Our DFT code then relaxed all but the semiconductor's middle in r²SCAN (PAW, 480 eV). A barrier joins r²SCAN's Fermi level to the bulk's HSE06 band edges through the electrostatic potential in that middle, with spin–orbit coupling in the valence edge. It is the named face's, and the interface energy is the mean of that face's and the opposite one's. The interface energy is against the bulk semiconductor and the strained contact, whose strain energy is the learned potential's, at the chemical potentials given, which are in the middle of any range that is left free, and against the pure element for any added atoms. That with no reservoir has each cell at the potentials that favour it least, of those that the two crystals allow. A relaxation has settled once its forces are under 0.12 eV/Å and the next step promises under 0.03 eV, or once they are under 0.35 eV/Å and two steps have gained under 0.03 eV.", "check_against_measurements": {"summary": "This method failed its comparison with measurements on such contacts. Against published electron barriers of 28 contacts on ZnO and β-Ga₂O₃, it was 0.57 eV off (root mean square), and 0.28 eV too low on average. The difference between two contacts was 0.75 eV off, which is worse than the 0.25 eV of predicting none, as it makes barriers vary with the metal far more than measured ones do. Compounds and interface energies are unchecked. That comparison came before the search was made to favour stoichiometric faces, and a rerun of most of its cases was still worse than predicting none. The calculated gaps of ZnO and β-Ga₂O₃ are only 2.50 and 4.19 eV, against a measured 3.35 (as quoted in Allen's thesis, University of Canterbury, 2008) and 4.88 (as quoted by Mock et al., Physical Review B 96, 245205, 2017), so hole barriers are probably too low. So these values are this method's, and aren't known to be a real contact's.", "properties": {}}, "notes": ["on this polar face the barrier is rough, as the potential's slope in the semiconductor's middle is followed in a straight line to the face", "every interface is clean and at 0 K; the search lets the outer 3 to 4 Å of each crystal mix, which for a reactive metal can take up most or all of the contact, as that may be only 11 Å thick", "the search is short and can miss the lowest arrangement, and the barriers have no image lowering or band bending", "the k-mesh is shifted to leave out the zone's centre, so states at a band's very edge aren't sampled; a negative barrier means that the Fermi level lies in the band, and its size is rough", "VASP supplied the band edges' small steps from the k-mesh to the true extrema, and the spin–orbit shift", "in choosing the cells, any more or less O than a stoichiometric face has was priced at whichever end of the semiconductor's range of chemical potentials favours it least", "the search could add or remove outer atoms, so the element that meets the contact needn't be the one that usually ends this face"], "caution": "Some of these results are doubtful; see the notes after them.", "electron_barrier_eV": 0.08, "hole_barrier_eV": 2.42, "hse06_band_gap_eV": 2.5, "interface_energy_J_per_m2": 2.12, "interface_energy_with_no_reservoir_J_per_m2": 2.14, "values_are": "means over the cells", "cells_without_a_result": 0, "barrier_standard_error_eV": 0.23, "barrier_standard_error_is": "from these cells' scatter", "chemical_potentials_against_the_elements_eV": {"Zn": -1.64, "O": -1.64, "W": -0.15, "Ni": -0.04}, "cells": [{"contact_face": "(101)", "contact_strains_percent": [-1.3, -3.1], "area_angstrom2": 36.3, "formula": "Ni34O36W8Zn36", "electron_barrier_eV": 0.31, "hole_barrier_eV": 2.19, "interface_energy_J_per_m2": 2.04, "rough_electron_barrier_at_the_opposite_face_eV": -0.26, "k_mesh": [6, 4, 1], "largest_force_eV_per_angstrom": 0.023, "relaxation_settled": true, "thickest_mixed_layer_angstrom": 0.0, "contact_atoms": 42, "contact_atoms_over_3.6_angstrom_from_the_semiconductors": 28, "structure_from_the_learned_potential": {"lattice_angstrom": [[0.0, 5.61, 0.0], [-6.478, 0.0, 0.0], [0.085, 2.718, 36.755]], "species": ["Ni", "Ni", "Ni", "Ni", "Ni", "Ni", "Ni", "Ni", "W", "W", "Ni", "O", "O", "O", "O", "Zn", "Zn", "Zn", "Zn", "O", "O", "O", "O", "Zn", "Zn", "Zn", "Zn", "O", "O", "O", "O", "Zn", "Zn", "Zn", "Zn", "O", "O", "O", "O", "Zn", "Zn", "Zn", "Zn", "O", "O", "O", "O", "Zn", "Zn", "Zn", "Zn", "O", "O", "O", "O", "Zn", "Zn", "Zn", "Zn", "O", "O", "O", "O", "Zn", "Zn", "Zn", "Zn", "O", "O", "O", "O", "Zn", "Zn", "Zn", "Zn", "O", "Zn", "O", "O", "O", "Zn", "Zn", "Zn", "Ni", "Ni", "Ni", "Ni", "Ni", "Ni", "Ni", "Ni", "Ni", "W", "W", "Ni", "Ni", "Ni", "Ni", "Ni", "Ni", "Ni", "Ni", "W", "W", "Ni", "Ni", "Ni", "Ni", "Ni", "Ni", "Ni", "Ni", "W", "W"], "cartesian_positions_angstrom": [[-3.608, 0.465, -15.159], [-0.374, 3.283, -15.145], [-4.563, 3.837, -14.513], [-1.33, 1.02, -14.444], [-5.518, 1.574, -13.893], [-2.234, 4.42, -13.898], [-3.2, 2.155, -13.368], [-6.402, 5.007, -13.17], [-4.02, 5.538, -12.776], [-0.953, 2.745, -12.769], [-4.992, 3.233, -12.245], [-3.368, 5.611, -10.889], [-1.464, 2.791, -10.85], [-0.077, 0.015, -10.765], [-4.833, 2.839, -10.427], [-3.164, 1.902, -10.229], [-1.669, 4.722, -10.215], [-5.021, 4.733, -10.004], [-6.398, 1.764, -10.014], [-3.188, 1.857, -8.248], [-1.655, 4.669, -8.248], [-4.871, 4.702, -8.081], [-6.476, 1.862, -8.082], [-4.808, 2.789, -7.53], [-1.624, 2.822, -7.511], [-3.23, 0.021, -7.506], [-0.058, 5.589, -7.467], [-3.236, 0.006, -5.551], [-4.845, 2.802, -5.56], [-0.013, -0.004, -5.52], [-1.621, 2.812, -5.554], [-4.858, 4.67, -4.9], [0.007, 1.878, -4.901], [-1.632, 4.672, -4.882], [-3.235, 1.872, -4.89], [-4.858, 4.675, -2.929], [0.0, 1.87, -2.929], [-1.619, 4.675, -2.929], [-3.239, 1.87, -2.929], [-3.239, 0.0, -2.296], [-4.858, 2.805, -2.296], [0.0, 0.0, -2.296], [-1.619, 2.805, -2.296], [-3.239, 0.0, -0.316], [-4.858, 2.805, -0.316], [0.0, 0.0, -0.316], [-1.619, 2.805, -0.316], [-4.858, 4.675, 0.316], [0.0, 1.87, 0.316], [-1.619, 4.675, 0.316], [-3.239, 1.87, 0.316], [-4.858, 4.675, 2.296], [0.0, 1.87, 2.296], [-1.619, 4.675, 2.296], [-3.239, 1.87, 2.296], [-3.239, 0.0, 2.929], [-4.858, 2.805, 2.929], [0.0, 0.0, 2.929], [-1.619, 2.805, 2.929], [-3.241, 0.0, 4.914], [-4.862, 2.806, 4.917], [0.012, 0.003, 4.908], [-1.624, 2.798, 4.917], [-4.857, 4.672, 5.536], [-0.001, 1.865, 5.528], [-1.611, 4.678, 5.497], [-3.248, 1.866, 5.532], [-1.586, 4.69, 7.476], [-4.853, 4.664, 7.533], [-0.011, 1.864, 7.523], [-3.261, 1.86, 7.53], [-4.881, 2.799, 8.128], [-3.211, 5.579, 8.103], [-1.635, 2.83, 8.064], [-6.465, -0.002, 8.15], [-3.14, 5.534, 10.086], [-3.219, 1.764, 10.653], [-4.931, 2.793, 10.151], [-1.714, 2.884, 10.039], [-6.438, 0.024, 10.145], [-4.743, 4.706, 10.868], [-0.263, 1.893, 10.803], [-1.528, 4.718, 10.975], [-4.942, 2.601, 12.156], [-2.63, 3.168, 12.593], [-5.918, 0.358, 12.586], [-3.554, 0.892, 13.103], [-0.346, 3.741, 13.084], [-1.253, 1.507, 13.654], [-4.495, 4.34, 13.717], [-2.173, 4.889, 14.253], [-5.435, 2.062, 14.341], [-3.096, 2.612, 14.905], [-6.349, 5.42, 14.923], [-4.004, 0.363, 15.524], [-0.772, 3.164, 15.511], [-1.716, 0.931, 16.139], [-4.948, 3.729, 16.155], [-5.866, 1.511, 16.74], [-2.621, 4.318, 16.714], [-3.568, 2.063, 17.363], [-0.331, 4.868, 17.368], [-1.236, 2.625, 17.954], [-4.477, 5.427, 17.961], [-2.152, 0.382, 18.566], [-5.392, 3.182, 18.583], [-6.329, 0.934, 19.183], [-3.086, 3.739, 19.173], [-4.023, 1.514, 19.797], [-0.775, 4.315, 19.797], [-1.71, 2.071, 20.398], [-4.95, 4.866, 20.404], [-5.884, 2.63, 21.038], [-2.622, 5.433, 20.981]]}, "structure_relaxed_in_r2scan": {"lattice_angstrom": [[0.0, 5.61, 0.0], [-6.478, 0.0, 0.0], [0.101, 2.79, 36.825]], "species": ["Ni", "Ni", "Ni", "Ni", "Ni", "Ni", "Ni", "Ni", "W", "W", "Ni", "O", "O", "O", "O", "Zn", "Zn", "Zn", "Zn", "O", "O", "O", "O", "Zn", "Zn", "Zn", "Zn", "O", "O", "O", "O", "Zn", "Zn", "Zn", "Zn", "O", "O", "O", "O", "Zn", "Zn", "Zn", "Zn", "O", "O", "O", "O", "Zn", "Zn", "Zn", "Zn", "O", "O", "O", "O", "Zn", "Zn", "Zn", "Zn", "O", "O", "O", "O", "Zn", "Zn", "Zn", "Zn", "O", "O", "O", "O", "Zn", "Zn", "Zn", "Zn", "O", "Zn", "O", "O", "O", "Zn", "Zn", "Zn", "Ni", "Ni", "Ni", "Ni", "Ni", "Ni", "Ni", "Ni", "Ni", "W", "W", "Ni", "Ni", "Ni", "Ni", "Ni", "Ni", "Ni", "Ni", "W", "W", "Ni", "Ni", "Ni", "Ni", "Ni", "Ni", "Ni", "Ni", "W", "W"], "cartesian_positions_angstrom": [[-3.629, 0.438, -15.172], [-0.391, 3.241, -15.18], [-4.568, 3.822, -14.546], [-1.332, 1.015, -14.463], [-5.524, 1.546, -13.91], [-2.241, 4.396, -13.929], [-3.236, 2.142, -13.432], [-6.416, 4.951, -13.306], [-4.039, 5.519, -12.789], [-0.958, 2.745, -12.784], [-4.988, 3.252, -12.278], [-3.356, 5.614, -10.894], [-1.485, 2.783, -10.862], [-0.064, 0.045, -10.62], [-4.808, 2.84, -10.446], [-3.155, 1.88, -10.214], [-1.665, 4.72, -10.245], [-4.993, 4.728, -10.01], [-6.395, 1.819, -9.996], [-3.188, 1.855, -8.219], [-1.666, 4.661, -8.235], [-4.864, 4.699, -8.062], [-6.473, 1.882, -8.048], [-4.802, 2.796, -7.524], [-1.626, 2.83, -7.503], [-3.228, 0.016, -7.502], [-0.061, 5.591, -7.508], [-3.236, 0.005, -5.535], [-4.842, 2.801, -5.543], [-0.015, -0.006, -5.533], [-1.621, 2.811, -5.535], [-4.863, 4.674, -4.913], [0.008, 1.872, -4.914], [-1.627, 4.675, -4.891], [-3.233, 1.871, -4.894], [-4.858, 4.675, -2.929], [0.0, 1.87, -2.929], [-1.619, 4.675, -2.929], [-3.239, 1.87, -2.929], [-3.239, 0.0, -2.296], [-4.858, 2.805, -2.296], [0.0, 0.0, -2.296], [-1.619, 2.805, -2.296], [-3.239, 0.0, -0.316], [-4.858, 2.805, -0.316], [0.0, 0.0, -0.316], [-1.619, 2.805, -0.316], [-4.858, 4.675, 0.316], [0.0, 1.87, 0.316], [-1.619, 4.675, 0.316], [-3.239, 1.87, 0.316], [-4.858, 4.675, 2.296], [0.0, 1.87, 2.296], [-1.619, 4.675, 2.296], [-3.239, 1.87, 2.296], [-3.239, 0.0, 2.929], [-4.858, 2.805, 2.929], [0.0, 0.0, 2.929], [-1.619, 2.805, 2.929], [-3.242, -0.012, 4.901], [-4.862, 2.795, 4.903], [0.012, -0.01, 4.898], [-1.626, 2.786, 4.906], [-4.856, 4.66, 5.55], [0.0, 1.857, 5.538], [-1.613, 4.669, 5.511], [-3.25, 1.854, 5.545], [-1.596, 4.67, 7.475], [-4.847, 4.645, 7.527], [-0.007, 1.848, 7.513], [-3.268, 1.837, 7.524], [-4.881, 2.781, 8.171], [-3.212, 5.563, 8.149], [-1.637, 2.805, 8.084], [-6.466, -0.023, 8.164], [-3.14, 5.514, 10.118], [-3.21, 1.745, 10.734], [-4.919, 2.78, 10.157], [-1.703, 2.828, 10.038], [-6.442, -0.011, 10.13], [-4.76, 4.692, 10.909], [-0.252, 1.846, 10.826], [-1.509, 4.658, 10.974], [-4.971, 2.615, 12.186], [-2.66, 3.194, 12.635], [-5.913, 0.368, 12.645], [-3.569, 0.92, 13.148], [-0.363, 3.769, 13.105], [-1.259, 1.538, 13.657], [-4.495, 4.372, 13.741], [-2.173, 4.931, 14.282], [-5.434, 2.101, 14.376], [-3.098, 2.649, 14.944], [-6.359, 5.447, 14.971], [-4.003, 0.394, 15.563], [-0.772, 3.192, 15.54], [-1.713, 0.976, 16.162], [-4.95, 3.771, 16.182], [-5.866, 1.537, 16.763], [-2.617, 4.336, 16.746], [-3.561, 2.106, 17.384], [-0.328, 4.909, 17.397], [-1.234, 2.661, 17.994], [-4.472, 5.464, 17.998], [-2.148, 0.419, 18.595], [-5.386, 3.219, 18.611], [-6.322, 0.983, 19.221], [-3.081, 3.791, 19.216], [-4.008, 1.544, 19.828], [-0.768, 4.34, 19.83], [-1.707, 2.128, 20.444], [-4.938, 4.918, 20.447], [-5.868, 2.677, 21.054], [-2.601, 5.476, 21.012]]}}, {"contact_face": "(110)", "contact_strains_percent": [0.7, -4.2], "area_angstrom2": 54.5, "formula": "Ni55O54W13Zn54", "electron_barrier_eV": -0.15, "hole_barrier_eV": 2.65, "interface_energy_J_per_m2": 2.21, "rough_electron_barrier_at_the_opposite_face_eV": 0.19, "k_mesh": [4, 4, 1], "largest_force_eV_per_angstrom": 0.09, "relaxation_settled": true, "thickest_mixed_layer_angstrom": 1.6, "contact_atoms": 68, "contact_atoms_over_3.6_angstrom_from_the_semiconductors": 43, "structure_from_the_learned_potential": {"lattice_angstrom": [[-6.478, 0.0, 0.0], [1.619, -8.415, 0.0], [1.975, 1.797, 37.872]], "species": ["Ni", "Ni", "Ni", "Ni", "Ni", "Ni", "Ni", "Ni", "W", "W", "W", "W", "Ni", "Ni", "Ni", "Ni", "Ni", "Ni", "Ni", "Ni", "Ni", "O", "O", "O", "O", "O", "Zn", "Zn", "Zn", "Zn", "O", "Zn", "Zn", "O", "O", "O", "O", "O", "O", "Zn", "Zn", "Zn", "Zn", "Zn", "Zn", "O", "O", "O", "O", "O", "O", "Zn", "Zn", "Zn", "Zn", "Zn", "Zn", "O", "O", "O", "O", "O", "O", "Zn", "Zn", "Zn", "Zn", "Zn", "Zn", "O", "O", "O", "O", "O", "O", "Zn", "Zn", "Zn", "Zn", "Zn", "Zn", "O", "O", "O", "O", "O", "O", "Zn", "Zn", "Zn", "Zn", "Zn", "Zn", "O", "O", "O", "O", "O", "O", "Zn", "Zn", "Zn", "Zn", "Zn", "Zn", "Zn", "Zn", "Zn", "O", "O", "O", "O", "O", "O", "Zn", "Zn", "Zn", "Zn", "Zn", "O", "O", "O", "O", "O", "O", "W", "Zn", "Zn", "Zn", "Zn", "Ni", "Ni", "Ni", "Ni", "Ni", "Ni", "Ni", "Ni", "Ni", "Ni", "Ni", "Ni", "Ni", "Ni", "W", "W", "W", "W", "Ni", "Ni", "Ni", "Ni", "Ni", "Ni", "Ni", "Ni", "Ni", "Ni", "Ni", "Ni", "Ni", "Ni", "Ni", "Ni", "W", "W", "W", "W", "Ni", "Ni", "Ni", "Ni", "Ni", "Ni", "Ni", "Ni"], "cartesian_positions_angstrom": [[-4.581, -1.046, -15.839], [-0.921, -3.156, -15.806], [-0.145, -7.343, -15.821], [-3.664, -5.31, -15.705], [-5.086, -3.346, -14.971], [-4.363, -7.599, -15.01], [-2.297, -1.23, -14.979], [-1.369, -5.441, -14.862], [-2.11, -7.624, -14.201], [-2.802, -3.535, -14.121], [0.013, -1.467, -14.141], [1.028, -5.649, -14.038], [-0.485, -3.751, -13.438], [0.22, -7.974, -13.48], [-4.142, -1.524, -13.457], [-3.19, -5.652, -12.889], [-4.761, -3.599, -12.533], [-1.855, -1.946, -12.527], [-4.089, -8.127, -12.558], [-0.709, -5.962, -12.458], [-1.545, -8.356, -12.021], [-3.262, -5.578, -10.917], [-1.611, -2.658, -10.774], [-4.856, -2.938, -10.76], [-4.693, -8.366, -10.745], [-0.121, -5.667, -10.689], [-0.073, -3.757, -10.206], [-4.879, -6.482, -10.186], [-3.156, -3.73, -10.173], [-4.847, -1.088, -10.096], [-3.227, 0.012, -10.193], [-1.449, -0.826, -10.037], [-1.778, -6.473, -9.971], [-0.014, -3.751, -8.217], [-4.86, -6.52, -8.199], [-3.221, -3.736, -8.202], [-4.879, -0.982, -8.116], [-1.556, -0.93, -8.084], [-1.659, -6.506, -8.037], [-3.238, -0.023, -7.552], [-4.871, -2.848, -7.523], [0.002, -5.599, -7.511], [-1.605, -2.81, -7.511], [-4.813, -8.376, -7.482], [-3.287, -5.57, -7.465], [-3.25, -5.599, -5.513], [-4.86, -2.816, -5.553], [0.001, -5.606, -5.543], [-1.618, -2.806, -5.544], [-1.618, -8.42, -5.557], [0.011, 0.012, -5.52], [-4.868, -6.539, -4.889], [-0.002, -3.741, -4.898], [-1.622, -6.555, -4.914], [-3.238, -3.727, -4.894], [-4.848, -0.942, -4.908], [-1.618, -0.93, -4.911], [-4.858, -6.545, -2.929], [0.0, -3.74, -2.929], [-1.619, -6.545, -2.929], [-3.239, -3.74, -2.929], [-4.858, -0.935, -2.929], [-1.619, -0.935, -2.929], [-3.239, -5.61, -2.296], [-4.858, -2.805, -2.296], [0.0, -5.61, -2.296], [-1.619, -2.805, -2.296], [-1.619, -8.415, -2.296], [0.0, 0.0, -2.296], [-3.239, -5.61, -0.316], [-4.858, -2.805, -0.316], [0.0, -5.61, -0.316], [-1.619, -2.805, -0.316], [-1.619, -8.415, -0.316], [0.0, 0.0, -0.316], [-4.858, -6.545, 0.316], [0.0, -3.74, 0.316], [-1.619, -6.545, 0.316], [-3.239, -3.74, 0.316], [-4.858, -0.935, 0.316], [-1.619, -0.935, 0.316], [-4.858, -6.545, 2.296], [0.0, -3.74, 2.296], [-1.619, -6.545, 2.296], [-3.239, -3.74, 2.296], [-4.858, -0.935, 2.296], [-1.619, -0.935, 2.296], [-3.239, -5.61, 2.929], [-4.858, -2.805, 2.929], [0.0, -5.61, 2.929], [-1.619, -2.805, 2.929], [-1.619, -8.415, 2.929], [0.0, 0.0, 2.929], [-3.231, -5.606, 4.914], [-4.853, -2.801, 4.919], [-0.002, -5.619, 4.917], [-1.625, -2.801, 4.908], [-1.63, -8.413, 4.918], [0.004, 0.0, 4.916], [-4.85, -6.543, 5.511], [-0.006, -3.739, 5.496], [-1.624, -6.551, 5.529], [-3.235, -3.741, 5.529], [-4.862, -0.935, 5.542], [-1.624, -0.932, 5.523], [-0.023, 0.024, 8.114], [-3.234, -0.014, 8.143], [-3.221, -5.608, 8.123], [-0.009, -3.753, 7.475], [-3.238, -3.757, 7.524], [-1.627, -6.543, 7.54], [-4.868, -0.947, 7.552], [-4.829, -6.514, 7.501], [-1.627, -0.928, 7.496], [-4.878, -2.819, 8.061], [0.001, -5.614, 8.052], [-1.616, -2.813, 8.14], [-3.362, -8.268, 10.926], [-1.505, -0.896, 10.732], [-4.872, -3.322, 10.033], [0.123, -5.638, 10.078], [-1.49, -2.667, 10.029], [-1.601, -8.341, 10.112], [-3.369, -5.663, 10.305], [-4.984, -8.195, 10.05], [-4.92, -4.861, 10.903], [-1.009, -6.89, 11.311], [-2.168, -3.379, 11.584], [-3.501, -1.201, 12.505], [0.202, -2.998, 12.441], [1.126, -7.527, 12.376], [-2.797, -5.567, 12.266], [-4.052, -3.513, 13.116], [-0.291, -5.392, 13.032], [-1.194, -1.271, 13.232], [-3.164, -7.671, 13.252], [-4.563, -5.756, 13.918], [-0.842, -7.745, 13.868], [-1.711, -3.632, 13.956], [-5.342, -1.512, 14.041], [-3.034, -1.734, 14.819], [0.614, -3.829, 14.787], [-2.238, -5.907, 14.66], [1.412, -8.035, 14.753], [-3.563, -4.037, 15.594], [0.059, -6.124, 15.54], [-0.73, -1.938, 15.621], [-2.734, -8.219, 15.607], [-4.889, -2.126, 16.429], [-1.257, -4.233, 16.398], [-4.109, -6.329, 16.383], [-0.446, -8.429, 16.393], [1.841, -8.621, 17.215], [-2.599, -2.321, 17.261], [1.031, -4.42, 17.222], [-1.814, -6.505, 17.193], [-0.291, -2.519, 18.044], [-3.141, -4.612, 18.019], [0.488, -6.716, 17.995], [-3.949, -0.406, 18.021], [-1.663, -0.599, 18.831], [-4.474, -2.698, 18.859], [-0.856, -4.797, 18.813], [-3.7, -6.902, 18.808], [-2.168, -2.909, 19.702], [-5.024, -4.992, 19.643], [-1.396, -7.103, 19.626], [-5.837, -0.791, 19.647], [0.153, -3.094, 20.523], [-2.732, -5.205, 20.478], [0.909, -7.298, 20.465], [-3.53, -0.994, 20.48], [-1.241, -1.185, 21.311], [-4.018, -3.283, 21.371], [-0.447, -5.373, 21.241], [-3.295, -7.495, 21.284]]}, "structure_relaxed_in_r2scan": {"lattice_angstrom": [[-6.478, 0.0, 0.0], [1.619, -8.415, 0.0], [1.953, 1.811, 37.912]], "species": ["Ni", "Ni", "Ni", "Ni", "Ni", "Ni", "Ni", "Ni", "W", "W", "W", "W", "Ni", "Ni", "Ni", "Ni", "Ni", "Ni", "Ni", "Ni", "Ni", "O", "O", "O", "O", "O", "Zn", "Zn", "Zn", "Zn", "O", "Zn", "Zn", "O", "O", "O", "O", "O", "O", "Zn", "Zn", "Zn", "Zn", "Zn", "Zn", "O", "O", "O", "O", "O", "O", "Zn", "Zn", "Zn", "Zn", "Zn", "Zn", "O", "O", "O", "O", "O", "O", "Zn", "Zn", "Zn", "Zn", "Zn", "Zn", "O", "O", "O", "O", "O", "O", "Zn", "Zn", "Zn", "Zn", "Zn", "Zn", "O", "O", "O", "O", "O", "O", "Zn", "Zn", "Zn", "Zn", "Zn", "Zn", "O", "O", "O", "O", "O", "O", "Zn", "Zn", "Zn", "Zn", "Zn", "Zn", "Zn", "Zn", "Zn", "O", "O", "O", "O", "O", "O", "Zn", "Zn", "Zn", "Zn", "Zn", "O", "O", "O", "O", "O", "O", "W", "Zn", "Zn", "Zn", "Zn", "Ni", "Ni", "Ni", "Ni", "Ni", "Ni", "Ni", "Ni", "Ni", "Ni", "Ni", "Ni", "Ni", "Ni", "W", "W", "W", "W", "Ni", "Ni", "Ni", "Ni", "Ni", "Ni", "Ni", "Ni", "Ni", "Ni", "Ni", "Ni", "Ni", "Ni", "Ni", "Ni", "W", "W", "W", "W", "Ni", "Ni", "Ni", "Ni", "Ni", "Ni", "Ni", "Ni"], "cartesian_positions_angstrom": [[-4.581, -1.021, -15.829], [-0.922, -3.146, -15.794], [-0.15, -7.331, -15.81], [-3.669, -5.298, -15.7], [-5.081, -3.336, -14.967], [-4.358, -7.569, -14.998], [-2.296, -1.228, -14.954], [-1.379, -5.429, -14.851], [-2.101, -7.612, -14.207], [-2.812, -3.514, -14.159], [0.017, -1.421, -14.186], [0.982, -5.62, -14.086], [-0.481, -3.701, -13.435], [0.222, -7.951, -13.454], [-4.149, -1.524, -13.447], [-3.234, -5.671, -12.92], [-4.766, -3.592, -12.535], [-1.866, -1.931, -12.526], [-4.088, -8.114, -12.553], [-0.761, -5.901, -12.467], [-1.572, -8.334, -12.009], [-3.274, -5.592, -10.899], [-1.605, -2.674, -10.783], [-4.852, -2.954, -10.74], [-4.704, -8.383, -10.735], [-0.128, -5.675, -10.693], [-0.068, -3.769, -10.2], [-4.889, -6.494, -10.189], [-3.151, -3.747, -10.175], [-4.852, -1.098, -10.096], [-3.22, -0.007, -10.172], [-1.451, -0.851, -10.024], [-1.782, -6.484, -9.972], [-0.015, -3.76, -8.206], [-4.864, -6.529, -8.192], [-3.216, -3.741, -8.195], [-4.88, -0.992, -8.11], [-1.554, -0.94, -8.068], [-1.664, -6.513, -8.033], [-3.239, -0.03, -7.56], [-4.868, -2.858, -7.526], [-0.002, -5.609, -7.512], [-1.603, -2.819, -7.504], [-4.81, -8.382, -7.48], [-3.29, -5.578, -7.468], [-3.252, -5.601, -5.51], [-4.86, -2.821, -5.548], [-0.002, -5.61, -5.537], [-1.617, -2.81, -5.533], [-1.618, -8.423, -5.555], [0.012, 0.009, -5.512], [-4.868, -6.54, -4.892], [-0.0, -3.744, -4.9], [-1.624, -6.558, -4.919], [-3.238, -3.73, -4.896], [-4.846, -0.946, -4.913], [-1.618, -0.93, -4.916], [-4.858, -6.545, -2.929], [0.0, -3.74, -2.929], [-1.619, -6.545, -2.929], [-3.239, -3.74, -2.929], [-4.858, -0.935, -2.929], [-1.619, -0.935, -2.929], [-3.239, -5.61, -2.296], [-4.858, -2.805, -2.296], [0.0, -5.61, -2.296], [-1.619, -2.805, -2.296], [-1.619, -8.415, -2.296], [0.0, 0.0, -2.296], [-3.239, -5.61, -0.316], [-4.858, -2.805, -0.316], [0.0, -5.61, -0.316], [-1.619, -2.805, -0.316], [-1.619, -8.415, -0.316], [0.0, 0.0, -0.316], [-4.858, -6.545, 0.316], [0.0, -3.74, 0.316], [-1.619, -6.545, 0.316], [-3.239, -3.74, 0.316], [-4.858, -0.935, 0.316], [-1.619, -0.935, 0.316], [-4.858, -6.545, 2.296], [0.0, -3.74, 2.296], [-1.619, -6.545, 2.296], [-3.239, -3.74, 2.296], [-4.858, -0.935, 2.296], [-1.619, -0.935, 2.296], [-3.239, -5.61, 2.929], [-4.858, -2.805, 2.929], [0.0, -5.61, 2.929], [-1.619, -2.805, 2.929], [-1.619, -8.415, 2.929], [0.0, 0.0, 2.929], [-3.229, -5.608, 4.906], [-4.852, -2.8, 4.912], [0.001, -5.619, 4.909], [-1.625, -2.802, 4.902], [-1.626, -8.407, 4.912], [0.008, 0.005, 4.91], [-4.846, -6.538, 5.524], [-0.004, -3.74, 5.5], [-1.62, -6.543, 5.538], [-3.234, -3.743, 5.532], [-4.857, -0.932, 5.54], [-1.619, -0.93, 5.516], [-0.014, 0.023, 8.128], [-3.221, -0.01, 8.144], [-3.215, -5.61, 8.159], [-0.006, -3.751, 7.469], [-3.24, -3.764, 7.515], [-1.62, -6.53, 7.538], [-4.858, -0.94, 7.535], [-4.827, -6.511, 7.506], [-1.617, -0.923, 7.48], [-4.872, -2.809, 8.062], [0.007, -5.605, 8.088], [-1.617, -2.812, 8.135], [-3.327, -8.29, 10.944], [-1.501, -0.903, 10.757], [-4.879, -3.277, 10.008], [0.123, -5.627, 10.1], [-1.555, -2.661, 10.013], [-1.584, -8.308, 10.09], [-3.352, -5.634, 10.303], [-4.945, -8.242, 10.054], [-4.895, -4.812, 10.883], [-0.983, -6.882, 11.303], [-2.167, -3.352, 11.61], [-3.491, -1.255, 12.531], [0.212, -3.036, 12.473], [1.133, -7.526, 12.386], [-2.795, -5.574, 12.265], [-4.046, -3.577, 13.112], [-0.275, -5.427, 13.05], [-1.184, -1.266, 13.226], [-3.154, -7.677, 13.247], [-4.535, -5.796, 13.968], [-0.836, -7.755, 13.862], [-1.687, -3.655, 13.973], [-5.336, -1.528, 14.044], [-3.038, -1.766, 14.833], [0.63, -3.849, 14.808], [-2.217, -5.915, 14.647], [1.418, -8.062, 14.747], [-3.553, -4.06, 15.64], [0.061, -6.149, 15.584], [-0.727, -1.959, 15.64], [-2.738, -8.243, 15.633], [-4.894, -2.131, 16.441], [-1.253, -4.236, 16.421], [-4.114, -6.346, 16.396], [-0.454, -8.439, 16.394], [1.837, -8.631, 17.227], [-2.602, -2.33, 17.27], [1.031, -4.432, 17.238], [-1.819, -6.511, 17.196], [-0.296, -2.516, 18.074], [-3.142, -4.612, 18.057], [0.484, -6.715, 18.028], [-3.953, -0.398, 18.052], [-1.668, -0.593, 18.855], [-4.481, -2.692, 18.883], [-0.861, -4.79, 18.842], [-3.71, -6.896, 18.839], [-2.184, -2.888, 19.723], [-5.039, -4.979, 19.681], [-1.413, -7.086, 19.657], [-5.848, -0.779, 19.678], [0.127, -3.077, 20.543], [-2.75, -5.18, 20.511], [0.886, -7.28, 20.498], [-3.549, -0.968, 20.518], [-1.267, -1.157, 21.334], [-4.05, -3.255, 21.388], [-0.471, -5.351, 21.268], [-3.321, -7.457, 21.309]]}}], "notes_on_the_results": {"notes": ["at electron barriers under 0.37 eV the Fermi level is inside r²SCAN's own conduction band, whose electrons may hold the barrier up", "in 1 of its 2 cells the two crystals have mixed, so the interface isn't abrupt: the barrier there is that of the mixed layer found, and not of the contact's own crystal and face, and the interface energy includes the heat of that reaction, as far as this thin cell and short search let it go"]}, "run_times": ["structure search with the learned potential PET-MAD, 2 runs (114 to 176 atoms): 742 to 894 s each on 16 vCPUs (AMD EPYC).", "r²SCAN relaxation in our DFT code, 2 runs (114 to 176 atoms): 227 to 356 s each on 16 vCPUs (AMD EPYC).", "r²SCAN single point in our DFT code (114 atoms): 859 s on 16 vCPUs (AMD EPYC).", "r²SCAN single point in our DFT code (176 atoms): 338 s on 16 vCPUs (AMD EPYC)."]}